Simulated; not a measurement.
{"formula": "YScIn6", "space_group": "P4/mmm", "property": "electron–phonon coupling and superconductivity", "method": {"name": "Harmonic phonons and their coupling to the electrons by linear response in r²SCAN, without spin–orbit coupling, and then the isotropic Eliashberg equations, with an assumed μ* of 0.13, the conventional value (arXiv:cond-mat/9604124), which we take at the phonons' root mean square energy", "program": "dft", "known_error": "In our tests on 39 superconductors it gave 0.3 to 5.5 times the measured transition temperature, and typically 1.3 times, on 20 its λ was typically 1.5 times the value inferred from experiment, and a few metals that hardly superconduct, or don't, got transitions of up to 12 K."}, "notes": ["The mesh of phonons stands for a supercell 13 Å wide. The electrons' smearing of 0.4 eV, with which the phonons were calculated, can hide a weak charge-density wave. For the sums over the Fermi surface, the phonons and their coupling were interpolated onto a much denser mesh.", "Our own script gets the gap at 0 K, which is Δ and not 2Δ, from the isotropic transition by Mitrović's fit, the coherence length from that gap, and the penetration depth from λ and the plasma energy, as means over directions for a crystal without defects."], "caution": "Some of these results are doubtful; see the notes after them.", "structure": {"cell": {"a": 4.558, "c": 9.106}, "sites": [["Y", "1a", 0, 0, 0], ["Sc", "1b", 0, 0, 0.5], ["In", "1c", 0.5, 0.5, 0], ["In", "1d", 0.5, 0.5, 0.5], ["In", "4i", 0, 0.5, 0.2577]], "relaxed_in": "r²SCAN", "starting_structure": "a calculated one from the Alexandria database"}, "values": {"electron_phonon_coupling_lambda": 0.5, "lambda_by_the_element_that_moves": {"Y": 0.07, "Sc": 0.08, "In": 0.36}, "three_lowest_branches_share_of_lambda_percent": 18, "most_strongly_coupled_share_of_the_zone_that_gives_half_of_lambda_percent": 46, "superconducting_temperature_K": 0.91, "superconducting_temperature_at_other_mu_star_K": {"0.10": 1.6, "0.16": 0.47}, "superconducting_temperature_anisotropic_K": 0.97, "superconducting_temperature_by_mcmillans_formula_K": 1.1, "superconducting_temperature_by_allen_and_dynes_formula_K": 1.1, "superconducting_gap_meV": 0.14, "london_penetration_depth_nm": 40, "coherence_length_nm": 810, "sommerfeld_coefficient_with_phonon_enhancement_mJ_per_K2_per_mol_of_formula_units": 15, "states_of_both_spins_at_fermi_level_per_eV_per_atom": 0.51, "plasma_energy_eV": 6.1, "root_mean_square_fermi_speed_1e6_m_per_s": 0.81, "coupling_weighted_logarithmic_mean_phonon_energy_meV": 12, "coupling_weighted_root_mean_square_phonon_energy_meV": 14, "lambda_times_mean_square_phonon_energy_meV2": 100, "phonon_energy_below_which_half_of_lambda_lies_meV": 12, "highest_phonon_energy_meV": 23}, "ground_state": {"method": "r²SCAN", "program": "dft", "energy_above_hull_meV_per_atom": 2, "magnetic_order": "none"}, "notes_on_the_results": {"notes": ["The density of states is averaged over much less than 0.1 eV, and a mean over that range differs from it.", "The anisotropic transition temperature is from equations that let the gap vary over the Fermi surface, and follow the density of states away from the Fermi level. At a quarter of that temperature, the middle 90% of the states at the Fermi level have gaps of 0.138 to 0.155 meV, a spread of 11% of their mean. With a transition under 1 K, that spread is unsure, and isn't among the values.", "With an eighth of the points on the mesh for the Fermi surface, λ comes out within 1%, and the transition within 0.1 K. The full mesh's density of states is within 3% of the converged one. The phonons' own mesh wasn't refined. At q = (0, 0, 0.5), q = (0.5, 0, 0.5) and q = (0.5, 0.5, 0.5) in the reciprocal axes of the cell that is given, where a distortion would double the primitive cell, the phonons are merely interpolated, so an instability there could be missed."]}, "run_times": {"this_property": ["r²SCAN single point, 2 runs (8 atoms): 7 s (75 k-points) and 17 s (486 k-points) on 4 vCPUs (Intel Xeon).", "r²SCAN relaxation (8 atoms, 192 k-points, 2 steps): 14 s on 4 vCPUs (Intel Xeon).", "r²SCAN DFPT electron–phonon coupling with its ground state, Boltzmann resistivity and Eliashberg equations (8 atoms, 216 k-points, 8-point q-mesh, 4,096-point fine k- and q-mesh): 19 min on 60 vCPUs (Intel Xeon).", "Together these used 19 vCPU-hours."]}}